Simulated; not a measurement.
{"series": "Ions by the loss of O from As(O)X, in the gas", "what_changes": "the ligand X", "about": "These values are gathered from the members' own records, and the series may have further members that aren't given here. A pair of members is compared in the methods that have both. The methods disagree on it if two put it in opposite orders, each by more than any stated margin, and it's otherwise too close to tell if one is within that margin. Signs are counted likewise. A percentage is null where the mean size is within the margin. Agreement between methods doesn't show that they're right.", "quantities": [{"quantity": "the threshold at 0 K of dissociative attachment, with the electron on what is lost, in eV", "methods_and_checks": ["A threshold is the least energy that an electron has to bring for the parts at rest, with no barrier or resonance calculated, and a negative one means that the step gives out energy. Single points in PySCF, in a triple-zeta basis with diffuse functions (quadruple zeta for CCSD(T)), on ωB97X-D3(BJ) structures, with a shared spin–orbit shift and, unless the value is vertical, zero-point energy. A member may never have been made. Each ion has the lowest form that any start reached. Other isomers weren't searched for, and may lie lower. Thresholds of attachment aren't checked against measurements."], "members": [{"member": "e⁻ + As(O)H → AsH + O⁻ (X = H)", "ωB97M-V": 3.09, "PBE0-D3(BJ)": 3.04, "r²SCAN-D4": 3.08, "B2GP-PLYP-D3(BJ)": 3.23, "CCSD(T)": 3.26}, {"member": "e⁻ + AsOF → AsF + O⁻ (X = F)", "ωB97M-V": 4.0, "PBE0-D3(BJ)": 3.94, "r²SCAN-D4": 4.04, "B2GP-PLYP-D3(BJ)": 4.14, "CCSD(T)": 4.18}, {"member": "e⁻ + AsOCl → AsCl + O⁻ (X = Cl)", "ωB97M-V": 3.65, "PBE0-D3(BJ)": 3.62, "r²SCAN-D4": 3.72, "B2GP-PLYP-D3(BJ)": 3.82, "CCSD(T)": 3.84}, {"member": "e⁻ + AsOBr → AsBr + O⁻ (X = Br)", "ωB97M-V": 3.58, "PBE0-D3(BJ)": 3.56, "r²SCAN-D4": 3.67, "B2GP-PLYP-D3(BJ)": 3.76, "CCSD(T)": 3.77}, {"member": "e⁻ + AsOI → AsI + O⁻ (X = I)", "ωB97M-V": 3.44, "PBE0-D3(BJ)": 3.44, "r²SCAN-D4": 3.55, "B2GP-PLYP-D3(BJ)": 3.64, "CCSD(T)": 3.63}, {"member": "e⁻ + AsO(OH) → As(OH) + O⁻ (X = OH, hydroxo)", "ωB97M-V": 4.09, "PBE0-D3(BJ)": 4.03, "r²SCAN-D4": 4.12, "B2GP-PLYP-D3(BJ)": 4.23, "CCSD(T)": 4.26}], "agreement": {"margin": 0.05, "all methods": {"on_each_member's_sign": {"agree": 6, "disagree": 0}, "on_each_pair's_order": {"agree": 14, "disagree": 0, "too_close_to_tell": 1}}, "PBE0-D3(BJ) against ωB97M-V": {"on_each_member's_sign": {"agree": 6, "disagree": 0}, "on_each_pair's_order": {"agree": 15, "disagree": 0}, "mean_difference": -0.0367, "mean_absolute_difference_as_percent_of_the_mean_size": 1.0, "mean_absolute_difference_in_changes_between_members_as_percent_of_their_mean_size": 6.5}, "r²SCAN-D4 against ωB97M-V": {"on_each_member's_sign": {"agree": 6, "disagree": 0}, "on_each_pair's_order": {"agree": 14, "disagree": 0, "too_close_to_tell": 1}, "mean_difference": 0.055, "mean_absolute_difference_as_percent_of_the_mean_size": 1.6, "mean_absolute_difference_in_changes_between_members_as_percent_of_their_mean_size": 12.0}, "B2GP-PLYP-D3(BJ) against ωB97M-V": {"on_each_member's_sign": {"agree": 6, "disagree": 0}, "on_each_pair's_order": {"agree": 15, "disagree": 0}, "mean_difference": 0.162, "mean_absolute_difference_as_percent_of_the_mean_size": 4.4, "mean_absolute_difference_in_changes_between_members_as_percent_of_their_mean_size": 6.7}, "CCSD(T) against ωB97M-V": {"on_each_member's_sign": {"agree": 6, "disagree": 0}, "on_each_pair's_order": {"agree": 15, "disagree": 0}, "mean_difference": 0.182, "mean_absolute_difference_as_percent_of_the_mean_size": 5.0, "mean_absolute_difference_in_changes_between_members_as_percent_of_their_mean_size": 2.5}}}, {"quantity": "the threshold at 0 K of dissociative ionisation, in eV", "methods_and_checks": ["A threshold is the least energy that an electron has to bring for the parts at rest, with no barrier or resonance calculated, and a negative one means that the step gives out energy. Single points in PySCF, in a triple-zeta basis with diffuse functions (quadruple zeta for CCSD(T)), on ωB97X-D3(BJ) structures, with a shared spin–orbit shift and, unless the value is vertical, zero-point energy. A member may never have been made. Each ion has the lowest form that any start reached. Other isomers weren't searched for, and may lie lower. The check that follows covers only the members that are marked as within it. On 16 measured thresholds of dissociative ionisation (of halomethanes, three hydrides and three carbonyls), ωB97M-V is off by a mean of 0.25 eV (2.1%), which passes the limit of 3% that was set beforehand, as do its trends."], "members": [{"member": "e⁻ + As(O)H → AsH⁺ + O + 2 e⁻ (X = H)", "ωB97M-V": 13.99, "PBE0-D3(BJ)": 14.04, "r²SCAN-D4": 14.36, "B2GP-PLYP-D3(BJ)": 14.09, "CCSD(T)": 14.2}, {"member": "e⁻ + AsOF → AsF⁺ + O + 2 e⁻ (X = F)", "ωB97M-V": 14.7, "PBE0-D3(BJ)": 14.71, "r²SCAN-D4": 15.0, "B2GP-PLYP-D3(BJ)": 14.81, "CCSD(T)": 14.9}, {"member": "e⁻ + AsOCl → AsCl⁺ + O + 2 e⁻ (X = Cl)", "ωB97M-V": 13.99, "PBE0-D3(BJ)": 13.98, "r²SCAN-D4": 14.26, "B2GP-PLYP-D3(BJ)": 14.11, "CCSD(T)": 14.19}, {"member": "e⁻ + AsOBr → AsBr⁺ + O + 2 e⁻ (X = Br)", "ωB97M-V": 13.74, "PBE0-D3(BJ)": 13.71, "r²SCAN-D4": 13.99, "B2GP-PLYP-D3(BJ)": 13.83, "CCSD(T)": 13.9}, {"member": "e⁻ + AsOI → AsI⁺ + O + 2 e⁻ (X = I)", "ωB97M-V": 13.33, "PBE0-D3(BJ)": 13.26, "r²SCAN-D4": 13.53, "B2GP-PLYP-D3(BJ)": 13.37, "CCSD(T)": 13.41}, {"member": "e⁻ + AsO(OH) → As(OH)⁺ + O + 2 e⁻ (X = OH, hydroxo)", "ωB97M-V": 13.89, "PBE0-D3(BJ)": 13.87, "r²SCAN-D4": 14.14, "B2GP-PLYP-D3(BJ)": 13.97, "CCSD(T)": 14.07}], "agreement": {"margin": 0.05, "all methods": {"on_each_member's_sign": {"agree": 6, "disagree": 0}, "on_each_pair's_order": {"agree": 14, "disagree": 0, "too_close_to_tell": 1}}, "PBE0-D3(BJ) against ωB97M-V": {"on_each_member's_sign": {"agree": 6, "disagree": 0}, "on_each_pair's_order": {"agree": 14, "disagree": 0, "too_close_to_tell": 1}, "mean_difference": -0.0117, "mean_absolute_difference_as_percent_of_the_mean_size": 0.2, "mean_absolute_difference_in_changes_between_members_as_percent_of_their_mean_size": 9.5}, "r²SCAN-D4 against ωB97M-V": {"on_each_member's_sign": {"agree": 6, "disagree": 0}, "on_each_pair's_order": {"agree": 14, "disagree": 0, "too_close_to_tell": 1}, "mean_difference": 0.273, "mean_absolute_difference_as_percent_of_the_mean_size": 2.0, "mean_absolute_difference_in_changes_between_members_as_percent_of_their_mean_size": 13.2}, "B2GP-PLYP-D3(BJ) against ωB97M-V": {"on_each_member's_sign": {"agree": 6, "disagree": 0}, "on_each_pair's_order": {"agree": 14, "disagree": 0, "too_close_to_tell": 1}, "mean_difference": 0.09, "mean_absolute_difference_as_percent_of_the_mean_size": 0.6, "mean_absolute_difference_in_changes_between_members_as_percent_of_their_mean_size": 6.5}, "CCSD(T) against ωB97M-V": {"on_each_member's_sign": {"agree": 6, "disagree": 0}, "on_each_pair's_order": {"agree": 14, "disagree": 0, "too_close_to_tell": 1}, "mean_difference": 0.172, "mean_absolute_difference_as_percent_of_the_mean_size": 1.2, "mean_absolute_difference_in_changes_between_members_as_percent_of_their_mean_size": 10.3}}}, {"quantity": "the threshold at 0 K of dissociative attachment, with the electron on what remains, in eV", "methods_and_checks": ["A threshold is the least energy that an electron has to bring for the parts at rest, with no barrier or resonance calculated, and a negative one means that the step gives out energy. Single points in PySCF, in a triple-zeta basis with diffuse functions (quadruple zeta for CCSD(T)), on ωB97X-D3(BJ) structures, with a shared spin–orbit shift and, unless the value is vertical, zero-point energy. A member may never have been made. Each ion has the lowest form that any start reached. Other isomers weren't searched for, and may lie lower. Thresholds of attachment aren't checked against measurements."], "members": [{"member": "e⁻ + As(O)H → AsH⁻ + O (X = H)", "ωB97M-V": 3.51, "PBE0-D3(BJ)": 3.38, "r²SCAN-D4": 3.51, "B2GP-PLYP-D3(BJ)": 3.64, "CCSD(T)": 3.63}, {"member": "e⁻ + AsOF → AsF⁻ + O (X = F)", "ωB97M-V": 4.44, "PBE0-D3(BJ)": 4.33, "r²SCAN-D4": 4.55, "B2GP-PLYP-D3(BJ)": 4.57, "CCSD(T)": 4.59}, {"member": "e⁻ + AsOCl → AsCl⁻ + O (X = Cl)", "ωB97M-V": 3.81, "PBE0-D3(BJ)": 3.74, "r²SCAN-D4": 3.98, "B2GP-PLYP-D3(BJ)": 3.96, "CCSD(T)": 3.95}, {"member": "e⁻ + AsOBr → AsBr⁻ + O (X = Br)", "ωB97M-V": 3.65, "PBE0-D3(BJ)": 3.6, "r²SCAN-D4": 3.85, "B2GP-PLYP-D3(BJ)": 3.82, "CCSD(T)": 3.78}, {"member": "e⁻ + AsOI → AsI⁻ + O (X = I)", "ωB97M-V": 3.38, "PBE0-D3(BJ)": 3.36, "r²SCAN-D4": 3.61, "B2GP-PLYP-D3(BJ)": 3.58, "CCSD(T)": 3.53}, {"member": "e⁻ + AsO(OH) → As(OH)⁻ + O (X = OH, hydroxo)", "ωB97M-V": 4.76, "PBE0-D3(BJ)": 4.64, "r²SCAN-D4": 4.85, "B2GP-PLYP-D3(BJ)": 4.88, "CCSD(T)": 4.86}], "agreement": {"margin": 0.05, "all methods": {"on_each_member's_sign": {"agree": 6, "disagree": 0}, "on_each_pair's_order": {"agree": 14, "disagree": 1}}, "PBE0-D3(BJ) against ωB97M-V": {"on_each_member's_sign": {"agree": 6, "disagree": 0}, "on_each_pair's_order": {"agree": 14, "disagree": 0, "too_close_to_tell": 1}, "mean_difference": -0.0833, "mean_absolute_difference_as_percent_of_the_mean_size": 2.1, "mean_absolute_difference_in_changes_between_members_as_percent_of_their_mean_size": 8.1}, "r²SCAN-D4 against ωB97M-V": {"on_each_member's_sign": {"agree": 6, "disagree": 0}, "on_each_pair's_order": {"agree": 14, "disagree": 1}, "mean_difference": 0.133, "mean_absolute_difference_as_percent_of_the_mean_size": 3.4, "mean_absolute_difference_in_changes_between_members_as_percent_of_their_mean_size": 15.6}, "B2GP-PLYP-D3(BJ) against ωB97M-V": {"on_each_member's_sign": {"agree": 6, "disagree": 0}, "on_each_pair's_order": {"agree": 15, "disagree": 0}, "mean_difference": 0.15, "mean_absolute_difference_as_percent_of_the_mean_size": 3.8, "mean_absolute_difference_in_changes_between_members_as_percent_of_their_mean_size": 5.5}, "CCSD(T) against ωB97M-V": {"on_each_member's_sign": {"agree": 6, "disagree": 0}, "on_each_pair's_order": {"agree": 15, "disagree": 0}, "mean_difference": 0.132, "mean_absolute_difference_as_percent_of_the_mean_size": 3.4, "mean_absolute_difference_in_changes_between_members_as_percent_of_their_mean_size": 3.6}}}]}